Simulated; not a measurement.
{"formula": "TiIrZnGa", "space_group": "F-43m", "property": "relaxed structure and formation energy", "method": {"name": "r²SCAN", "program": "dft", "known_error": "On alloys and other crystals with few anions or none in our tests, it missed measured formation enthalpies by 0.05 eV per atom and volumes by 1.5% on average. Its competing phases and elements may have used any of our builds. Put on one zero, their energies agreed within 0.13 meV per atom in nine of ten, but about one magnetic run in fifty ended in another state."}, "notes": ["A learned potential took the relaxation's first steps, and DFT finished it. No distortion of lower symmetry was looked for, except any that an order of spins or orbitals brings, so the crystal may be unstable against one.", "The values with spin–orbit coupling rest on a further run, with no atom moved. All the others leave it out.", "The hull is built from a list of measured and predicted phases of these elements, in the same method. Most of those were relaxed by a learned potential and then loosely by DFT, which in a few left the potential's cell as it was.", "In our tests the cohesive energies of 22 transition metals missed by 0.4 eV per atom on average, and a compound carries its elements' errors in proportion.", "Our list of phases has no other structure of this formula, so none was compared.", "In an intermetallic compound, boride, carbide or silicide of a transition metal, the gap in r²SCAN can be too wide as well as too narrow."], "caution": "Some of these results are doubtful; see the notes after them.", "values": {"formation_energy_eV_per_atom": -0.572, "energy_above_hull_meV_per_atom": 88, "cohesive_energy_eV_per_atom": 4.6, "band_gap_eV": 0.42, "gap_is_direct": false, "least_direct_gap_eV": 0.74, "density_g_per_cm3": 10.86, "volume_Å3_per_atom": 14.35, "magnetic_order": "none", "formation_energy_with_spin_orbit_eV_per_atom": -0.566, "band_gap_with_spin_orbit_eV": 0.39, "least_direct_gap_with_spin_orbit_eV": 0.69, "dimensions_of_bonding": 3, "is_polar": false, "nearest_neighbours_Å": {"Ir–Ga": 2.65, "Ti–Ir": 2.65, "Ti–Zn": 2.65}, "neighbours": {"Ti": "4 Ir at 2.65 Å, 4 Zn at 2.65 Å and 6 Ga at 3.06 Å", "Ir": "4 Ti at 2.65 Å, 4 Ga at 2.65 Å and 6 Zn at 3.06 Å", "Zn": "4 Ti at 2.65 Å, 4 Ga at 2.65 Å and 6 Ir at 3.06 Å", "Ga": "4 Ir at 2.65 Å, 4 Zn at 2.65 Å and 6 Ti at 3.06 Å"}, "lowest_mixture_of_other_formulas": [{"formula": "TiIrGa", "space_group": "P-62m", "share_of_atoms": 0.65, "formation_energy_eV_per_atom": -0.865, "structure_is_from": "Alexandria"}, {"formula": "Ir2Zn11", "space_group": "I-43m", "share_of_atoms": 0.217, "formation_energy_eV_per_atom": -0.225, "structure_is_from": "the Materials Project"}, {"formula": "TiZn2Ga", "space_group": "P4/mmm", "share_of_atoms": 0.133, "formation_energy_eV_per_atom": -0.374, "structure_is_by_analogy": true}], "energy_above_that_mixture_meV_per_atom": 88}, "structure": {"cell": {"a": 6.123}, "sites": [["Ti", "4a", 0, 0, 0], ["Ir", "4c", 0.25, 0.25, 0.25], ["Zn", "4d", 0.75, 0.75, 0.75], ["Ga", "4b", 0.5, 0.5, 0.5]], "relaxed_in": "r²SCAN", "before_relaxation": {"source": "a calculated one from the Alexandria database", "space_group": "F-43m", "cell": {"a": 6.177}, "sites": [["Ti", "4a", 0, 0, 0], ["Ir", "4c", 0.25, 0.25, 0.25], ["Zn", "4d", 0.75, 0.75, 0.75], ["Ga", "4b", 0.5, 0.5, 0.5]]}}, "notes_on_the_results": {"notes": ["With a gap as narrow as this crystal's, r²SCAN can put the wrong valley lowest, as it does in Ge.", "The formation energy is relative to ω-Ti (lower in r²SCAN than its usual form), fcc Ir, hcp Zn and α-Ga.", "No moments survive from a start with parallel spins.", "The band gap is indirect, from L to X. The least direct gap lies at L."]}, "run_times": {"relaxation_and_ground_state": ["The learned potential PET-MAD, first guess at the structure, which DFT may not use (4 atoms): 12 s on 4 vCPUs (AMD EPYC).", "r²SCAN single point, 4 runs (4 atoms): from 5 s (9×9×9 k-mesh) to 7 s (864 k-points) on 4 vCPUs (AMD EPYC), summing to 24 s.", "r²SCAN relaxation (4 atoms, 7×7×7 k-mesh, 4 steps): 7 s on 4 vCPUs (AMD EPYC).", "r²SCAN single point with band energies, 2 runs (4 atoms, 7×7×7 k-mesh): 6 s (bands at 20 k-points) and 9 s (bands at 85 k-points) on 4 vCPUs (AMD EPYC).", "r²SCAN+SOC single point with band energies (4 atoms, 6×6×6 k-mesh, bands at 9 k-points): 8 s on 4 vCPUs (AMD EPYC).", "Together these used 4.4 vCPU-minutes."]}}